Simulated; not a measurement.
{"formula": "(H3O)LiSO4", "space_group": "Pna2_1", "property": "point defect", "of": {"defect": "N on O's site", "site": ["O", "4a", 0.0133, 0.2995, 0.4678]}, "method": {"name": "r²SCAN supercell at one k-point, searched from several starting structures in PBEsol, relaxed in VASP, given its energies by single points in our DFT code, corrected for its size, and set against HSE06's band edges", "program": "VASP 6.6.1 for the supercells' structures, with our DFT code for their energies, our DFT code for the band edges and the permittivity, and pydefect 0.10.1 for the correction", "known_error": "Twenty-four acceptors' levels were 0.26 eV from measured ones on average, and mostly too deep; formation energies were 0.5 eV off for Schottky and Frenkel pairs, nearly all in halides, and a like calculation of neutral oxygen vacancies was 0.8 eV off. All those tests but the oxygen vacancies' had VASP's energies for the supercells, and not our DFT code's. The cells weren't relaxed again in our DFT code, which would usually change the energies only slightly. A capture's relaxation and emission peak are more sensitive to that."}, "notes": ["The remaining notes are on the crystal's structure and ground state.", "The gap in r²SCAN is typically 20 to 30% too narrow, by our tests."], "caution": "Some of these results are doubtful; see the notes after them.", "values": {"host_band_gap_eV": 7.69, "stable_charges": [1, 0, -1], "transition_levels": [{"charges": "+1/0", "above_valence_band_eV": 1.93, "below_conduction_band_eV": 5.76}, {"charges": "0/-1", "above_valence_band_eV": 2.14, "below_conduction_band_eV": 5.55}], "formation_energy_with_fermi_level_at_valence_band_top_eV": {"+1": null, "0": 3.03, "-1": 5.16}, "formation_energy_with_fermi_level_in_mid_gap_eV": 1.32, "growth_for_these_energies": {"favours_the_defect": "most", "chemical_potentials_from_elements_at_0_K_eV": {"N": -1.03, "O": -1.78}, "in_equilibrium_with": ["the phases into which the crystal would decompose, in its place", "H₂ gas at 1000 K and 1 bar", "N₂ gas at 1000 K and 1 bar", "solid (H₅O₂)₂(SO₄) from the Materials Project", "solid (H₃O)HSO₄ from the Materials Project"]}, "unpaired_electrons": {"+1": null, "0": 1, "-1": 0}, "capture_of_a_carrier": {"charge_before": 0, "captures": "electron", "zero_phonon_line_eV": 5.56, "relaxation_energy_eV": 2.3, "mean_phonon_energy_meV": 101, "huang_rhys_factor": null, "classical_barrier_to_nonradiative_capture_eV": 1.15, "emission_peak_if_radiative_eV": 3.25, "emission_width_at_300_K_eV": 1.16}}, "structure": {"cell": {"a": 8.425, "b": 8.345, "c": 5.622}, "sites": [["Li", "4a", 0.1989, 0.0825, 0], ["H", "4a", 0.01, 0.1793, 0.4846], ["H", "4a", 0.0926, 0.6471, 0.923], ["H", "4a", 0.1003, 0.3388, 0.3594], ["S", "4a", 0.1891, 0.9361, 0.5024], ["O", "4a", 0.0133, 0.2995, 0.4678], ["O", "4a", 0.0221, 0.9887, 0.5301], ["O", "4a", 0.1984, 0.7753, 0.4032], ["O", "4a", 0.2319, 0.554, 0.8396], ["O", "4a", 0.2322, 0.4427, 0.2392]], "relaxed_in": "r²SCAN", "starting_structure": "a calculated one from the Materials Cloud three-dimensional crystals database, as copied in the data set Massive Atomic Diversity"}, "ground_state": {"method": "r²SCAN", "program": "our DFT code", "energy_above_hull_meV_per_atom": 10, "magnetic_order": "none"}, "notes_on_the_results": {"notes": ["Charges from +3 to −1 were calculated, in a supercell of 80 atoms whose images lie 10.1 Å apart. There, at one mean-value k-point, away from Γ, VASP relaxed 16 defect structures with PBEsol, and then, with r²SCAN, the best at each charge that the defect held. A relaxation stops, often at its first step in the second functional, once it is predicted to gain under 4 meV more in the first or 8 meV in the second, and that gain is counted. One that runs out of steps may have up to 50 meV left. The size correction (after Kumagai and Oba) uses a static permittivity of 5.0 to 6.6 by axis. Of three sites it is on the one that is lowest at a charge of −1, by 1.19 and 1.98 eV in PBEsol. Its other charges were started only there, and on another site its levels may differ. Of the five sites that O has, only three were calculated.", "Aligned by the mean electrostatic potential, HSE06's valence-band top lies 0.85 eV below r²SCAN's, and its conduction-band bottom 0.37 eV above r²SCAN's, whose gap is 6.46 eV with the supercell's settings. Unless it is said below, a deep level stays put while those edges move, so its depth changes by that edge's shift.", "The formation energies and levels are from single points in our DFT code with r²SCAN, at the same k-point, on the structures that VASP relaxed: the perfect cell's and the defect's at charges of +1, 0 and −1. The elements' energies are our DFT code's too, as the chemical potentials are. The structures, the spins, the orbitals that decide which states count and the relaxation that follows a capture are VASP's. So are r²SCAN's own gap and band edges above, and the energy by which the perfect crystal traps a carrier, which therefore compares only roughly with the energies here.", "At a charge of −1, it has 3 H at 1.02 Å, where O had 3 H at 1.01 Å, and lies 0.8 Å off the site, and one H atom has moved 1.2 Å off its site. At a charge of 0, with one unpaired electron and 77% of the atoms' spin on one N, it has 3 H at 1.03 Å, where O had 3 H at 1.01 Å, and lies 0.3 Å off the site, and one H atom has moved 1.3 Å off its site. At a charge of +1, it has 3 H at 1.04 to 1.07 Å, where O had 3 H at 1.01 Å, and lies 0.8 Å off the site, and 2 H atoms have moved 1.0 to 1.1 Å off their sites.", "These energies put the crystal 10 meV per atom above its competing phases of other formulas, which is within the functional's error, so it is taken as level with them, which narrows the chemical potentials' range or fixes them.", "At a charge of 0 the defect can capture an electron from the conduction-band bottom, which frees 5.56 eV. The atoms then move, by 5.7 amu^½ Å in mass-weighted distance, and give 2.30 eV to phonons, so the emission peaks at 3.25 eV. Of that relaxation, 0.68 eV is the correction for the cell's size, mostly for the ions' polarisation beyond it. The motion and its forces are only those within the cell. By the forces that set off that motion, the phonons' mean energy is 101 meV, and so the Huang–Rhys factor is 23. That makes the band 1.14 eV wide at half its height in the cold, and 1.16 eV at 300 K. The two states' parabolas cross 1.2 eV up, which is the classical barrier to capture without light. Any error in HSE06's gap passes into these energies. Stiff modes rule the phonons' mean energy, and far softer ones the atoms' motion, so that Huang–Rhys factor can't be trusted. The electron is taken from its band's edge, though by this method it first traps itself in this crystal, by 2.60 eV, which would lower the zero-phonon line by as much. In our tests in GaN, this method's emission peaks were 0.15 to 0.9 eV too low.", "H₂, N₂ and O₂ are taken as no richer than at 1000 K and 1 bar, and all else is at 0 K. With the Fermi level less than 2.53 eV below the conduction-band bottom its energy is below zero, so it would form until it had pushed the Fermi level back.", "The charge 0 is stable by only 0.11 eV, which is within this method's error, so it may not be stable at all. Only the nearest neighbours are listed, so longer bonds may be left out. HSE06 often makes so wide a gap too narrow, by a few tenths of an eV or, in the widest, by over 2 eV, so levels may lie further from one edge or both than is given, and one just inside the true gap may be missed. The edges' error also passes into the formation energies of charged states, and of those with a shallow or localised carrier.", "With two or more holes, this defect may have a lower structure than the search found, since the atoms around it can then bond or move in more ways than were tried. So the values that this is likeliest to change aren't given, and the others are for the structures that were found."]}, "run_times": {"this_property": ["Our DFT code, r²SCAN single point, 6 runs: from 11 s (40 atoms, 24 k-points) to 52 s (80 atoms, 1 k-point, spin-polarised) on 4 vCPUs (Intel Xeon), summing to 3.3 min.", "Our DFT code, HSE06 single point (40 atoms, 16 k-points): 60 s on 16 vCPUs (AMD EPYC).", "Our DFT code, r²SCAN single point with band energies (40 atoms, 54 k-points, bands at 4 k-points): 14 s on 16 vCPUs (AMD EPYC).", "Our DFT code, r²SCAN DFPT Γ-point phonons, permittivity and Born charges with their ground state (40 atoms, 24 k-points, further k-points of its own for the field's response): 3.0 min on 4 vCPUs (AMD EPYC 9R45).", "pydefect, finite-size charge corrections, 17 runs: 2 to 4 s each on 4 vCPUs, summing to 45 s.", "Its runs, timed or not, include those on the perfect crystal, and any on an element, but not those behind its hull of competing phases."]}}